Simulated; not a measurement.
{"formula": "Pr5Sn3", "space_group": "P6_3/mcm", "property": "Bader charges", "method": {"name": "r²SCAN, with Bader's analysis of the density", "program": "our DFT code", "known_error": "In our tests on ten compounds of lanthanides with 4f in the core, our DFT code's charge on the lanthanide was 0.03 to 0.08 e higher than VASP's, and no other element's differed by more."}, "notes": ["Sites are numbered by element in the order of the structure's list, and are given only where an element's atoms differ by 0.05 e or more.", "A Bader charge is not an oxidation state: in a salt it's usually smaller, and in an alloy it also counts how the atoms share the space.", "Our own script averages the atoms' charges, and gives any maximum of the density on a bond between two like atoms of a non-metal or metalloid to those atoms.", "Electrons between the atoms, as in an electride, count as an atom's unless the density has a maximum there.", "The values leave out spin–orbit coupling.", "The remaining notes are on the crystal's structure and ground state.", "Pr is calculated as trivalent, with its 4f electrons held in the core, so their moment and levels are left out. Its PAW file is pslibrary's, regenerated with an added f projector that was set by agreement with VASP.", "The ground state's values with spin–orbit coupling are our DFT code's without it, plus the changes that VASP finds in r²SCAN, since our DFT code can't add it with our PAW files that hold 4f electrons in the core."], "caution": "The crystal's structure or ground state is in some doubt; see the notes after the results.", "structure": {"cell": {"a": 9.372, "c": 6.945}, "sites": [["Pr", "4d", "1/3", "2/3", 0], ["Pr", "6g", 0.2432, 0, 0.25], ["Sn", "6g", 0.6067, 0, 0.25]], "relaxed_in": "r²SCAN", "starting_structure": "a calculated one from the Materials Project"}, "values": {"mean_charges_e": {"Pr": 1.17, "Sn": -1.92}, "charges_of_unlike_sites_e": {"Pr1": 1.24, "Pr2": 1.12}, "mean_basin_volumes_Å3": {"Pr": 27.2, "Sn": 42.3}, "electrons_outside_the_atoms_per_formula_unit": 0.08}, "ground_state": {"method": "r²SCAN", "program": "our DFT code", "energy_above_hull_meV_per_atom": 0, "magnetic_order_without_4f_moments": "ferromagnetic", "kind_of_order_is_decided_in_this_method": false}, "notes_on_the_results": {"notes": ["The density has maxima away from the nuclei, whose 0.08 electrons per formula unit belong to no atom.", "The remaining notes are on the crystal's structure and ground state.", "DFT often gives a metal weak moments, outside its 4f shells, that the real one lacks, so this one's may not be real."]}, "run_times": {"this_property": ["Our DFT code, r²SCAN single point with Bader charges (16 atoms, 189 k-points, spin-polarised): 63 s on 16 vCPUs (AMD EPYC)."]}}